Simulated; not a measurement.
{"formula": "Zn2SnO4", "space_group": "Imma", "property": "point defect", "of": {"defect": "N on O's site", "site": ["O", "8i", 0.2332, 0.25, 0.0008]}, "method": {"name": "HSE06 supercell at one k-point, with the atoms held where r²SCAN left them after a search in PBEsol, and corrected for its size", "program": "VASP 6.6.1, with our DFT code for the band gap and the permittivities, and pydefect 0.10.1 for the correction", "known_error": "Only two deep acceptors' levels were checked, which were 0.06 and 0.13 eV deeper than measured."}, "notes": ["Only the nearest neighbours are listed, so longer bonds may be left out.", "The remaining notes are on the crystal's structure and ground state.", "The gap of an oxide of Zn, Cd, In or tetravalent Sn in r²SCAN is often half the real one."], "caution": "Some of these results are doubtful; see the notes after them.", "values": {"host_band_gap_eV": 2.82, "stable_charges": [0, -1], "transition_levels": [{"charges": "0/-1", "above_valence_band_eV": 1.36, "below_conduction_band_eV": 1.46}]}, "structure": {"cell": {"a": 5.996, "b": 6.236, "c": 8.672}, "sites": [["Zn", "4c", 0.25, 0.25, 0.25], ["Zn", "4e", 0, 0.25, 0.641], ["Sn", "4a", 0, 0, 0], ["O", "8h", 0, 0.0168, 0.2348], ["O", "8i", 0.2332, 0.25, 0.0008]], "relaxed_in": "r²SCAN", "starting_structure": "a calculated one from the Materials Project"}, "ground_state": {"method": "r²SCAN", "program": "our DFT code", "energy_above_hull_meV_per_atom": 19, "magnetic_order": "none"}, "notes_on_the_results": {"notes": ["Charges from +1 to −1 were calculated, in a supercell of 84 atoms whose images lie 10.5 Å apart. There, at one mean-value k-point, away from Γ, VASP relaxed seven defect structures with PBEsol, and then, with r²SCAN, the best at each charge that the defect held. A relaxation stops, often at its first step in the second functional, once it is predicted to gain under 4 meV more in the first or 8 meV in the second, and that gain is counted. One that runs out of steps may have up to 50 meV left. The size correction (after Kumagai and Oba) uses a static permittivity of 10.7 to 11.2 by axis. Of two sites it is on the one that is lowest at a charge of −1, by 0.35 eV in PBEsol. Its other charges were started only there, and on another site its levels may differ.", "VASP then ran HSE06 on two of the defect's structures and on the perfect cell, with the atoms held. Those are the states that were stable in r²SCAN or might become so, and the hybrid hasn't tested any other charge. The valence-band top is the perfect cell's highest level, moved by r²SCAN's step from its k-point to the true top, and the gap of 2.8 eV is HSE06's by our DFT code. These values leave out spin–orbit coupling, which hardly changes the ground state's gap.", "As the Fermi level rises through the gap, the defect's charge goes from 0 to −1. (0/−1) lies 1.36 eV above the valence-band top and 1.46 eV below the conduction-band bottom. No positive state was found to be stable in the gap.", "Counting from the valence-band top, the study from r²SCAN's energies, in the same gap, has (0/−1) at 1.55 eV.", "At a charge of −1, it has 2 Zn at 1.93 to 2.03 Å and 2 Sn at 2.06 Å, where O had 2 Zn at 2.02 to 2.16 Å and 2 Sn at 2.09 Å. At a charge of 0, with one unpaired electron and 62% of the atoms' spin on one N, it has 2 Zn at 1.97 to 2.14 Å and 2 Sn at 2.13 Å, where O had 2 Zn at 2.02 to 2.16 Å and 2 Sn at 2.09 Å.", "HSE06 often makes so wide a gap too narrow, by a few tenths of an eV or, in the widest, by over 2 eV, so levels may lie further from one edge or both than is given, and one just inside the true gap may be missed.", "The remaining notes are on the crystal's structure and ground state.", "Learned potentials relaxed some other structures of this formula and put them higher, and DFT didn't calculate them, so one may still be lower."]}, "run_times": {"this_property": ["Our DFT code, r²SCAN single point (14 atoms, 4×4×4 k-mesh): 7 s on 4 vCPUs (AMD EPYC).", "Our DFT code, HSE06 single point (14 atoms, 4×4×4 k-mesh): 36 s on 16 vCPUs (AMD EPYC).", "Our DFT code, r²SCAN single point with band energies (14 atoms, 5×5×5 k-mesh, bands at 4 k-points): 9 s on 4 vCPUs (AMD EPYC).", "Our DFT code, r²SCAN DFPT Γ-point phonons, permittivity and Born charges with their ground state (14 atoms, 5×5×5 k-mesh, further k-points of its own for the field's response): 59 s on 16 vCPUs (AMD EPYC).", "pydefect, finite-size charge corrections, 8 runs: 2 to 3 s each on 4 vCPUs (AMD EPYC), summing to 18 s.", "Its runs, timed or not, include those on the perfect crystal, and the semilocal search for the defect's structures."]}}